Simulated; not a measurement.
{"formula": "Hf3NbRu2", "space_group": "P4/mmm", "property": "electric field gradients and quadrupole couplings", "method": {"name": "r²SCAN", "program": "dft", "known_error": "In our tests on 74 crystals, 83 quadrupole couplings of various elements lay typically 10% from the measured ones, and within 25% four times in five, though small ones can be far off."}, "notes": ["The gradients are for atoms at rest. Vzz is the tensor's principal value of largest size. A coupling is the size of eQVzz/h, for the isotope's tabulated quadrupole moment Q (Stone, IAEA, INDC(NDS)-0833, 2021). A site's number counts its element's sites in the structure's order.", "Spin–orbit coupling is left out, which can move the gradients at and beside Hf. In our tests it moved some heavy elements' by next to nothing, and Bi's in Bi₂Se₃ by over half."], "caution": "Some of these results are doubtful; see the notes after them.", "values": {"sites": {"Hf1": {"Vzz_1e21_V_per_m2": 0.75, "asymmetry": 0.0, "isotope": "177Hf", "quadrupole_coupling_size_MHz": 61.1, "highest_NQR_line_MHz": 13.1}, "Hf2": {"Vzz_1e21_V_per_m2": 0.88, "asymmetry": 0.0, "isotope": "177Hf", "quadrupole_coupling_size_MHz": 71.8, "highest_NQR_line_MHz": 15.4}, "Nb": {"Vzz_1e21_V_per_m2": 3.64, "asymmetry": 0.0, "Vzz_axis": "along c", "isotope": "93Nb", "quadrupole_coupling_size_MHz": 28.2, "highest_NQR_line_MHz": 4.7}, "Ru": {"Vzz_1e21_V_per_m2": -1.22, "asymmetry": 0.0, "isotope": "101Ru", "quadrupole_coupling_size_MHz": 13.5, "highest_NQR_line_MHz": 4.06}}}, "structure": {"cell": {"a": 3.229, "c": 10.287}, "sites": [["Hf", "1a", 0, 0, 0], ["Hf", "2g", 0, 0, 0.314], ["Nb", "1d", 0.5, 0.5, 0.5], ["Ru", "2h", 0.5, 0.5, 0.157]], "relaxed_in": "r²SCAN", "starting_structure": "a calculated one from the Alexandria database"}, "ground_state": {"method": "r²SCAN", "program": "dft", "energy_above_hull_meV_per_atom": 39, "magnetic_order": "none"}, "notes_on_the_results": {"notes": ["At Nb, a coarser mesh of k-points changes the gradient by 7%.", "By Löwdin's projections, Nb's d orbitals hold 4.44 electrons, and dxy + dx²−y² − (dxz + dyz)/2 − dz² is −0.08, with z along the axis of Vzz. These counts move charge from anions to cations, so they compare only between sites with like neighbours, and to about 0.03 electron. A positive imbalance makes Vzz more positive, but uneven p orbitals, which aren't counted, often outweigh it.", "At Hf1, Hf2 and Ru, a coarser mesh of k-points may change the gradient by up to a quarter, or by 0.04 × 10²¹ V/m² where it is small."]}, "run_times": {"this_property": ["r²SCAN single point with electric field gradients (6 atoms, 3,610 k-points): 17 s on 16 vCPUs (AMD EPYC).", "r²SCAN single point with electric field gradients (6 atoms, 1,800 k-points): 27 s on 4 vCPUs (AMD EPYC).", "r²SCAN single point (6 atoms, 864 k-points): 23 s on 4 vCPUs (AMD EPYC).", "Together these used 7.9 vCPU-minutes."]}}